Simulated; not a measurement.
{"formula": "BaZr3Se6", "space_group": "P2_1/m", "property": "relaxed structure and formation energy", "method": {"name": "r²SCAN+rVV10", "program": "dft"}, "notes": ["A learned potential took the relaxation's first steps, and DFT finished it. No distortion of lower symmetry was looked for, except any that an order of spins or orbitals brings, so the crystal may be unstable against one.", "The hull is built from a list of measured and predicted phases of these elements, in the same method. Most of those were relaxed by a learned potential and then loosely by DFT, which in a few left the potential's cell as it was.", "In our tests the cohesive energies of 22 transition metals missed by 0.4 eV per atom on average, and a compound carries its elements' errors in proportion.", "A label such as Zr1 counts that element's sites, in the structure's order.", "The formation energy is relative to bcc Ba, ω-Zr (lower in r²SCAN+rVV10 than its usual form) and trigonal Se.", "Our list of phases has no other structure of this formula, so none was compared."], "caution": "Some of these results are doubtful; see the notes after them.", "values": {"formation_energy_eV_per_atom": -1.714, "energy_above_hull_meV_per_atom": 68, "cohesive_energy_eV_per_atom": 5.35, "band_gap_eV": 0.0, "states_at_fermi_level_per_eV_per_atom": 0.3, "unenhanced_sommerfeld_coefficient_mJ_per_K2_per_mol_of_atoms": 0.7, "density_g_per_cm3": 5.74, "volume_Å3_per_atom": 25.6, "magnetic_order": "none", "dimensions_of_bonding": 3, "is_polar": false, "nearest_neighbours_Å": {"Zr–Se": 2.63, "Ba–Se": 3.25}, "neighbours": {"Ba": "8 Se at 3.25 to 3.40 Å", "Zr1 and Zr3": "6 Se at 2.63 to 2.79 Å [ZrSe₆ octahedron, angles 82 to 101°]", "Zr2": "6 Se at 2.72 to 2.78 Å and 2 Zr at 3.47 Å [ZrSe₆ octahedron, angles 82 to 102°]", "Se1": "2 Zr at 2.75 Å (89° apart) and 3 Ba (1 at 3.25 and 2 at 3.26 Å)", "Se2": "3 Zr (1 at 2.64 and 2 at 2.72 Å) and 1 Ba at 3.31 Å", "Se3 and Se5": "3 Zr at 2.63 to 2.79 Å", "Se4": "4 Zr (1 at 2.66, 1 at 2.73 and 2 at 2.78 Å) and 2 Ba at 3.40 Å", "Se6": "3 Zr (1 at 2.73 and 2 at 2.75 Å) and 2 Ba at 3.26 Å"}, "shortest_distances_of_other_pairs_Å": {"Ba–Ba": 3.86}, "lowest_mixture_of_other_formulas": [{"formula": "Zr2Se3", "space_group": "Cc", "share_of_atoms": 0.5, "formation_energy_eV_per_atom": -1.602, "structure_is_by_analogy": true}, {"formula": "BaZrSe3", "space_group": "Pnma", "share_of_atoms": 0.5, "formation_energy_eV_per_atom": -1.963, "structure_is_from": "the Materials Project"}], "energy_above_that_mixture_meV_per_atom": 68}, "structure": {"cell": {"a": 11.708, "b": 3.862, "c": 11.993, "beta": 109.23}, "sites": [["Ba", "2e", 0.107, 0.25, 0.3641], ["Zr", "2e", 0.1639, 0.25, 0.0376], ["Zr", "2e", 0.5185, 0.25, 0.6249], ["Zr", "2e", 0.7076, 0.25, 0.2791], ["Se", "2e", 0.1182, 0.25, 0.6384], ["Se", "2e", 0.329, 0.25, 0.2498], ["Se", "2e", 0.4466, 0.25, 0.8202], ["Se", "2e", 0.6549, 0.25, 0.4787], ["Se", "2e", 0.7561, 0.25, 0.0667], ["Se", "2e", 0.9428, 0.25, 0.8658]], "relaxed_in": "r²SCAN+rVV10", "before_relaxation": {"source": "a calculated one from the Alexandria database", "space_group": "P2_1/m", "cell": {"a": 11.81, "b": 3.886, "c": 12.128, "beta": 108.79}, "sites": [["Ba", "2e", 0.1056, 0.25, 0.3622], ["Zr", "2e", 0.1648, 0.25, 0.0374], ["Zr", "2e", 0.5171, 0.25, 0.6272], ["Zr", "2e", 0.7075, 0.25, 0.2826], ["Se", "2e", 0.119, 0.25, 0.6369], ["Se", "2e", 0.3294, 0.25, 0.2482], ["Se", "2e", 0.4451, 0.25, 0.8197], ["Se", "2e", 0.6527, 0.25, 0.4809], ["Se", "2e", 0.7578, 0.25, 0.0698], ["Se", "2e", 0.943, 0.25, 0.8673]]}}, "notes_on_the_results": {"notes": ["The states at the Fermi level are averaged over about 0.1 eV. Its bands overlap so little that this average may be what gives it most of them, so they and the Sommerfeld coefficient are only rough.", "Through its 8 Se, Ba shares faces with 2 Ba and 1 Zr, edges with 2 Ba and 6 Zr, and corners with 8 Zr. Through its 6 Se, Zr1 shares a face with 1 Ba, edges with 4 Zr, and corners with 4 Ba and 4 Zr (Zr–Se–Zr 130 to 132°). Through its 6 Se, Zr2 shares edges with 3 Ba and 6 Zr, and corners with 2 Ba and 3 Zr (Zr–Se–Zr 132 to 159°). Through its 6 Se, Zr3 shares edges with 3 Ba and 4 Zr, and corners with 2 Ba and 3 Zr (Zr–Se–Zr 130 to 159°).", "No lower state came from starting with parallel or opposed spins. The relaxation ended with a net 0.11 μB in its cell of 20 atoms, which counts as only a trace, so the final run had no spin.", "It has no gap, as the valence and conduction bands overlap, by at least 0.18 eV."], "on_the_method": {"known_error": "On compounds with a large volume per atom in our tests, it missed measured formation enthalpies by 0.06 eV per atom and volumes by 1.7% on average. Its competing phases and elements may have used any of our builds. Put on one zero, their energies agreed within 0.13 meV per atom in nine of ten, but about one magnetic run in fifty ended in another state."}}, "run_times": {"relaxation_and_ground_state": ["The learned potential PET-MAD, first guess at the structure, which DFT may not use (20 atoms): 16 s on 4 vCPUs (AMD EPYC).", "r²SCAN+rVV10 single point, 10 runs: from 9 s (20 atoms, 72 k-points, light settings) to 4.7 min (40 atoms, 36 k-points, spin-polarised, light settings) on 16 vCPUs, summing to 11 min.", "r²SCAN+rVV10 relaxation, 2 runs (20 atoms, 72 k-points, spin-polarised, 8 steps): 2.5 to 2.6 min each on 16 vCPUs (Intel Xeon).", "r²SCAN+rVV10 single point with band energies, 3 runs (20 atoms, 90 k-points): from 31 s (bands at 27 k-points) to 74 s (bands at 156 k-points) on 16 vCPUs (Intel Xeon), summing to 2.5 min.", "Together these used 4.8 vCPU-hours."]}}